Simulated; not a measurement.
{"formula": "AuZr4N3", "space_group": "P6_3/mmc", "property": "electric field gradients and quadrupole couplings", "method": {"name": "r²SCAN", "program": "dft", "known_error": "These runs use's own PAW data, which differ from the ground state's."}, "notes": ["The gradients are for atoms at rest. Vzz is the tensor's principal value of largest size. A coupling is the size of eQVzz/h, for the isotope's tabulated quadrupole moment Q (Stone, IAEA, INDC(NDS)-0833, 2021). A site's number counts its element's sites in the structure's order.", "Spin–orbit coupling is left out, which can move the gradients at and beside Au. In our tests it moved some heavy elements' by next to nothing, and Bi's in Bi₂Se₃ by over half."], "structure": {"cell": {"a": 3.268, "c": 24.647}, "sites": [["Au", "2c", "1/3", "2/3", 0.25], ["Zr", "4e", 0, 0, 0.1582], ["Zr", "4f", "1/3", "2/3", 0.0547], ["N", "2a", 0, 0, 0], ["N", "4f", "1/3", "2/3", 0.6068]], "relaxed_in": "r²SCAN", "starting_structure": "a calculated one from the Open Quantum Materials Database"}, "values": {"sites": {"Au": {"Vzz_1e21_V_per_m2": -46.4, "asymmetry": 0.0, "Vzz_axis": "along c", "isotope": "197Au", "quadrupole_coupling_size_MHz": 614, "highest_NQR_line_MHz": 307}, "Zr1": {"Vzz_1e21_V_per_m2": 2.7, "asymmetry": 0.0, "isotope": "91Zr", "quadrupole_coupling_size_MHz": 11.5, "highest_NQR_line_MHz": 3.44}, "Zr2": {"Vzz_1e21_V_per_m2": 0.11, "asymmetry": 0.0, "isotope": "91Zr", "quadrupole_coupling_size_MHz": 0.461, "highest_NQR_line_MHz": 0.138}, "N1": {"Vzz_1e21_V_per_m2": -0.49, "asymmetry": 0.0, "isotope": "14N", "quadrupole_coupling_size_MHz": 0.24, "highest_NQR_line_MHz": 0.18}, "N2": {"Vzz_1e21_V_per_m2": -0.3, "asymmetry": 0.0, "isotope": "14N", "quadrupole_coupling_size_MHz": 0.148, "highest_NQR_line_MHz": 0.111}}}, "ground_state": {"method": "r²SCAN", "program": "dft", "energy_above_hull_meV_per_atom": 74, "magnetic_order": "none"}, "notes_on_the_results": {"notes": ["By Löwdin's projections in the DFT code, Au's d orbitals hold 9.57 electrons, and dxy + dx²−y² − (dxz + dyz)/2 − dz² is +0.08, with z along the axis of Vzz. These counts move charge from anions to cations, so they compare only between sites with like neighbours, and to about 0.03 electron. A positive imbalance makes Vzz more positive, but uneven p orbitals, which aren't counted, often outweigh it.", "The gradient at Au is less sure than the known error says. Those of linear gold(I) were 11 to 38% too small, and those of square-planar gold(III) up to 1.9 mm/s off, most of all where the measured one is near zero.", "At Zr1, Zr2, N1 and N2, a coarser mesh of k-points may change the gradient by up to a quarter, or by 0.04 × 10²¹ V/m² where it is small."]}, "run_times": {"this_property": ["r²SCAN single point with electric field gradients (16 atoms, 1,083 k-points): 1.7 min on 4 vCPUs (Intel Xeon).", "r²SCAN single point with electric field gradients on a coarser k-mesh as a check (16 atoms, 450 k-points): 16 s on 4 vCPUs (Intel Xeon).", "r²SCAN single point (16 atoms, 450 k-points): 55 s on 4 vCPUs (Intel Xeon).", "Together these used 12 vCPU-minutes."]}}